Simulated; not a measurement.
{"formula": "Ba2Au4Ge5", "space_group": "Fmmm", "property": "optical response and colour of a metal", "method": {"name": "r²SCAN", "program": "dft", "known_error": "In our tests on 21 metals, its reflectance near 633 nm missed the measured one by 4 percentage points in the median, but by 19 to 28 in copper, TiN and AuAl₂, and in an earlier test by 38 in VN."}, "notes": ["The spectrum is that of independent particles, without local fields or spin–orbit coupling. The free electrons' damping isn't calculated, but taken as 0.1 eV. The transitions between bands are smeared by 0.1 eV, and their lifetimes, which would smooth peaks and dips, are left out.", "A reflectance is a flat surface's at normal incidence, and the colour is that of its mirror reflection in daylight. They and ε are means over polarisations. The film is free-standing and has that mean ε, and the sunlight is AM1.5G. The sphere is far smaller than the wavelength, and a value for a range is a mean over photon energy. The dip is the lowest clear local minimum from 390 to 750 nm, and its place is only rough.", "r²SCAN puts the filled d bands of Au too high, so any transitions from them begin too low, in a true metal by some tenths of an eV.", "The lowest plasmon is taken as the first energy at which ε₁ rises through zero with an ε₂ under 2, or under 5 if that zero is sharp. The strongest peak of energy loss can lie far higher. Over 8 eV ε₁ often grazes zero, so the plasmon can be many eV wide, and another zero could have counted. Its energy hasn't been tested against measurement."], "values": {"unscreened_plasma_energy_of_free_electrons_eV": 3.78, "least_unscreened_plasma_energy_over_polarisations_eV": 3.1, "polarisation_of_plasmon_and_onset": "along a", "lowest_plasmon_eV": 12.07, "interband_onset_eV": null, "reflectance_percent": {"450 nm": 49, "550 nm": 56, "633 nm": 63, "650 nm": 64}, "permittivity_at_633_nm": {"ε1": -8.9, "ε2": 17}, "dip_in_reflectance": {"wavelength_nm": 450, "reflectance_percent": 49}, "interband_ε2": {"0.5 eV": 98, "0.75 eV": 59, "1 eV": 39, "1.25 eV": 27, "1.5 eV": 23, "2 eV": 16, "3 eV": 13, "5 eV": 6.2}, "plasmonic_quality_−ε1/ε2_at_633_nm": 0.52, "colour_CIELAB": {"L*": 80, "a*": 4, "b*": 8, "C*": 8}, "sunlight_absorbed_by_an_opaque_piece_percent": 36, "daylight_through_a_10_nm_film_percent": 31, "width_of_hyperbolic_range_eV": 0.0, "absorption_of_a_small_sphere_in_water_um2_per_um3": {"400 to 700 nm": 19, "700 to 1350 nm": 4.9}, "mean_interband_ε2_from_800_to_2500_nm": 45}, "structure": {"cell": {"a": 6.354, "b": 10.446, "c": 15.392}, "sites": [["Ba", "8i", 0, 0, 0.3621], ["Au", "16m", 0, 0.1421, 0.141], ["Ge", "4a", 0, 0, 0], ["Ge", "8e", 0.25, 0.25, 0], ["Ge", "8f", 0.25, 0.25, 0.25]], "relaxed_in": "r²SCAN", "starting_structure": "a calculated one from the Alexandria database"}, "ground_state": {"method": "r²SCAN", "program": "dft", "energy_above_hull_meV_per_atom": 135, "magnetic_order": "none"}, "notes_on_the_results": {"notes": ["The free electrons' plasma energy is 3.78 eV (4.4 along a, 3.1 along b and 3.7 along c). The plasmon is given for light polarised along a, where the crystal conducts best. With the transitions between bands, the lowest plasmon lies at 12.07 eV, where that polarisation's ε₁ rises through zero and ε₂, with the free electrons' part, is 1.1.", "For light polarised along a, the ε₂ of the transitions between bands is already over 1 at 0.3 eV, the lowest energy that is looked at, so no onset is given. A clear window, in which it stays under 1 just above the plasmon, is looked for only where the plasmon lies under 5 eV.", "At 633 nm, by axis, ε is −13 + 14i along a, −4.2 + 14i along b and −9.3 + 22i along c. Depending on the polarisation, it reflects 70% along a, 55% along b and 64% along c, a contrast of 15 points.", "The absorption of a small sphere of it in water has no strong, clear peak between 0.5 and 5 eV, but rises to 82 μm² per μm³ by 5 eV. The sphere's plasmon needs ε₁ near −3.5 and a small ε₂.", "From 2.24 eV to 3.13 eV, ε₁ is negative for one polarisation and positive for another. But to count as hyperbolic it has to be larger in size than ε₂ in both, and no such range is 0.05 eV wide. Within that stretch it comes nearest at 2.80 eV, where ε is −3.5 + 10i along a, 3.7 + 13i along b and −3.6 + 14i along c."]}, "run_times": {"this_property": ["r²SCAN single point with independent-particle optics (11 atoms, 245 k-points, 166 bands, k·p interpolation between the k-points): 4.0 min on 4 vCPUs (Intel Xeon)."]}}